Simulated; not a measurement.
{"formula": "Cu2ScInO4", "space_group": "P-3m1", "property": "band gap under pressure", "method": {"name": "r²SCAN, from cells of slightly less and more volume with the shape and atoms relaxed, at 0 K", "program": "dft", "known_error": "In our tests of r²SCAN on nine mostly stiff crystals without moments, the gap's dE/d ln V was on average 1.0 eV from the measured one and its dE/dP 7 meV per GPa, though a soft crystal's error per GPa can be many times that."}, "notes": ["The remaining notes are on the crystal's structure and ground state.", "r²SCAN binds monovalent Cu in oxides too weakly against divalent Cu and the metal, by about 0.1 eV for each Cu atom in our test against measurement. So it makes Cu₂O unstable against CuO and Cu, though the real one is stable.", "r²SCAN puts Cu's and Ag's filled d levels too high, so such a compound's gap is typically 0.8 to 1.5 eV too narrow, and can close."], "values": {"gap_slope_with_pressure_meV_per_GPa": 24.3, "gap_slope_with_log_volume_eV": -3.36, "least_direct_gap_slope_with_log_volume_eV": -4.33, "hydrostatic_bulk_modulus_GPa": 138}, "structure": {"cell": {"a": 3.26, "c": 11.46}, "sites": [["Cu", "2d", "1/3", "2/3", 0.2455], ["Sc", "1a", 0, 0, 0], ["In", "1b", 0, 0, 0.5], ["O", "2d", "1/3", "2/3", 0.0871], ["O", "2d", "1/3", "2/3", 0.4056]], "relaxed_in": "r²SCAN", "starting_structure": "a calculated one from the Open Quantum Materials Database"}, "ground_state": {"method": "r²SCAN", "program": "dft", "energy_above_hull_meV_per_atom": 19, "band_gap_eV": 1.05, "magnetic_order": "none"}, "notes_on_the_results": {"notes": ["With 2% less and more volume (steps of 0.02 in ln V), and the shape and atoms relaxed, the pressure changes by +2.87 and −2.65 GPa, which is a bulk modulus of 138 GPa. Each 1% of volume changes a by 0.44% and c by 0.11%.", "The r²SCAN gap changes by +67 meV when squeezed and by −67 meV when stretched, so dE/d ln V is −3.36 eV and dE/dP is 24.3 meV per GPa.", "The least direct gap changes by +87 meV when squeezed and by −87 meV when stretched, so its dE/d ln V is −4.33 eV and its dE/dP is 31.4 meV per GPa."]}, "run_times": {"this_property": ["r²SCAN relaxation in a fixed cell, 5 runs (8 atoms, 450 k-points): from 6 s (1 step) to 13 s (4 steps) on 16 vCPUs (AMD EPYC), summing to 48 s.", "r²SCAN single point with band energies, 3 runs (8 atoms): from 7 s (225 k-points, bands at 52 k-points) to 11 s (98 k-points, bands at 52 k-points) on 4 vCPUs (AMD EPYC), summing to 29 s.", "Together these used 15 vCPU-minutes."]}}